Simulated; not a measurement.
{"formula": "Na3NdSc2Te6", "space_group": "C2/m", "property": "point defect", "of": {"defect": "Na on Nd's site"}, "method": {"name": "HSE06 supercell at one k-point, with the atoms held where r²SCAN+rVV10 left them after a search in PBEsol, and corrected for its size", "program": "VASP 6.6.1, with our DFT code for the band gap and the permittivities, and pydefect 0.10.1 for the correction", "known_error": "This sort of defect wasn't checked systematically, but donors' levels deeper than 0.1 eV were 0.3 eV from measured ones on average, and anion vacancies' 0.5 eV; it binds localised holes less deeply than our study in r²SCAN, by up to 2 eV in the widest gaps."}, "notes": ["Charges from 0 to −2 were calculated, in a supercell of 48 atoms whose images lie 11.7 Å apart. There, at one mean-value k-point, away from Γ, VASP relaxed nine defect structures with PBEsol, and then, with r²SCAN+rVV10, the best at each charge that the defect held. A relaxation stops, often at its first step in the second functional, once it is predicted to gain under 4 meV more in the first or 8 meV in the second, and that gain is counted. One that runs out of steps may have up to 50 meV left. The size correction (after Kumagai and Oba) uses a static permittivity of 10.4 to 19.8 by axis.", "This Na has no valence electron left to give once the defect's charge is −2, so at 0 the further holes are on the host's atoms. Only the nearest neighbours are listed, so longer bonds may be left out.", "The remaining notes are on the crystal's structure and ground state.", "Nd is calculated as trivalent, with its 4f electrons held in the core, so their moment and levels are left out. Its PAW file is pslibrary's, regenerated with an added f projector that was set by agreement with VASP.", "Without spin–orbit coupling, a narrow gap in r²SCAN+rVV10 of a compound of Sb, Te, Hg or Tl can be too wide as well as too narrow.", "With spin–orbit coupling a gap in r²SCAN+rVV10 is usually too narrow, so it needn't be nearer the real one than the gap without.", "The ground state's values with spin–orbit coupling are our DFT code's without it, plus the changes that VASP finds in r²SCAN, since our DFT code can't add it with our PAW files that hold 4f electrons in the core."], "caution": "Some of these results are doubtful; see the notes after them.", "structure": {"cell": {"a": 7.481, "b": 12.965, "c": 7.824, "beta": 108.7}, "sites": [["Na", "2a", 0, 0, 0], ["Na", "4g", 0, 0.3402, 0], ["Nd", "2d", 0, 0.5, 0.5], ["Sc", "4h", 0, 0.1679, 0.5], ["Te", "4i", 0.2237, 0, 0.7283], ["Te", "8j", 0.2468, 0.1761, 0.2702]], "relaxed_in": "r²SCAN+rVV10", "starting_structure": "a calculated one from the Alexandria database"}, "values": {"host_band_gap_eV": 1.52, "stable_charges": null, "transition_levels": [{"charges": "0/-2", "above_valence_band_eV": null, "below_conduction_band_eV": null}]}, "ground_state": {"method": "r²SCAN+rVV10", "program": "our DFT code", "energy_above_hull_meV_per_atom": 12, "magnetic_order_without_4f_moments": "none"}, "notes_on_the_results": {"notes": ["VASP then ran HSE06 on three of the defect's structures and on the perfect cell, with the atoms held. Those are the states that were stable in r²SCAN or might become so, and the hybrid hasn't tested any other charge. The valence-band top is the perfect cell's highest level, moved by r²SCAN's step from its k-point to the true top, and the gap of 1.5 eV is HSE06's by our DFT code. These values leave out spin–orbit coupling, which narrows the ground state's gap by 0.28 eV. The 4f electrons of Nd are held in the core, so any band edge, level or trapping that they would bring is left out.", "A carrier that is widely spread in r²SCAN isn't shown to be localised in the hybrid. In so small a cell its exchange with itself and the size correction then make its level too deep, so that isn't settled. In our tests such acceptors came out 0.15 to 0.35 eV deeper than measured.", "As the Fermi level rises through the gap, the defect's charge seems to go from 0 to −2. (0/−2) isn't settled, and came out 0.14 eV above the valence-band top and 1.38 eV below the conduction-band bottom. It takes more than one electron at once, but there the charge −1 lies 0.04 eV higher by a hydrogen-like estimate, so near that a negative U isn't shown. No positive state was found to be stable in the gap.", "Counting from the valence-band top, the study from r²SCAN+rVV10's energies, in the same gap, has (0/−1) not settled; (−1/−2) at 0.15 eV. That study's energy at a charge of −1 isn't plain r²SCAN's, whose self-interaction tends to spread a carrier. The trapped hole's energy is taken from its orbital, as calculated in the same structure without that carrier.", "At a charge of −2, it has 6 Te at 3.15 Å, where Nd had 6 Te at 3.14 Å. At a charge of 0, it has 6 Te at 2.93 to 3.22 Å, where Nd had 6 Te at 3.14 Å, and lies 0.5 Å off the site, and 2 Te atoms have moved 0.7 Å towards the defect's site, and two Te have formed a bond of 2.90 Å.", "No run was made at a positive charge, since the search stops where PBEsol shows no level of the defect's own for more holes, so such a state isn't ruled out.", "The remaining notes are on the crystal's structure and ground state.", "The ground state's band edges weren't searched for again with spin–orbit coupling, so its gap with that may be too wide."]}, "run_times": {"this_property": ["Our DFT code, r²SCAN single point, 2 runs (12 atoms): 13 s (3×3×3 k-mesh) and 31 s (108 k-points) on 4 vCPUs (Intel Xeon).", "Our DFT code, r²SCAN single point with band energies (12 atoms, 3×3×3 k-mesh, bands at 69 k-points): 12 s on 16 vCPUs (Intel Xeon).", "Our DFT code, r²SCAN single point with band energies, 3 runs (12 atoms): from 18 s (3×3×3 k-mesh, bands at 15 k-points) to 25 s (3×3×3 k-mesh, bands at 32 k-points) on 4 vCPUs (Intel Xeon), summing to 62 s.", "Our DFT code, HSE06 single point with band energies (12 atoms, 45 k-points, bands at 4 k-points): 3.9 min on 16 vCPUs (Intel Xeon).", "Our DFT code, r²SCAN DFPT Γ-point phonons, permittivity and Born charges with their ground state (12 atoms, 45 k-points, 96-point k-mesh for the field's response in a reduced basis): 13 min on 16 vCPUs (AMD EPYC).", "Our DFT code, r²SCAN DFPT permittivity and Born charges with their ground state (12 atoms, 180 k-points, 640-point k-mesh for the field's response in a reduced basis): 23 min on 16 vCPUs (Intel Xeon).", "pydefect, finite-size charge corrections, 13 runs: 2 to 5 s each on 4 vCPUs, summing to 40 s.", "Its runs, timed or not, include those on the perfect crystal, and the semilocal search for the defect's structures."]}}